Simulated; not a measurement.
{"formula": "Ba2Au6ZnBi", "space_group": "C2/m", "property": "relaxed structure and formation energy", "method": {"name": "r²SCAN", "program": "our DFT code", "known_error": "On alloys and other crystals with few anions or none in our tests, it missed measured formation enthalpies by 0.05 eV per atom and volumes by 1.5% on average. Its competing phases and elements may have used any of our builds. Put on one zero, their energies agreed within 0.13 meV per atom in nine of ten, but about one magnetic run in fifty ended in another state."}, "notes": ["A learned potential took the relaxation's first steps, and DFT finished it. No distortion of lower symmetry was looked for, except any that an order of spins or orbitals brings, so the crystal may be unstable against one.", "The values with spin–orbit coupling rest on a further run, with no atom moved. All the others leave it out. In our tests on six compounds, our DFT code and VASP differed by 0.01 eV per atom on average in the coupling's effect on the formation energy.", "The hull is built from a list of measured and predicted phases of these elements, in the same method. Most of those were relaxed by a learned potential and then loosely by DFT, which in a few left the potential's cell as it was.", "In our tests the cohesive energies of 22 transition metals missed by 0.4 eV per atom on average, and a compound carries its elements' errors in proportion.", "Without spin–orbit coupling, which lowers free atoms of Tl, Pb, Bi and Po, the cohesive energy is too high.", "The states at the Fermi level are averaged over about 0.1 eV.", "A label such as Au1 counts that element's sites, in the structure's order.", "The formation energy is relative to bcc Ba, fcc Au, hcp Zn and rhombohedral Bi.", "Our list of phases has no other structure of this formula, so none was compared."], "values": {"formation_energy_eV_per_atom": -0.5, "energy_above_hull_meV_per_atom": 121, "cohesive_energy_eV_per_atom": 3.34, "band_gap_eV": 0.0, "states_at_fermi_level_per_eV_per_atom": 0.32, "unenhanced_sommerfeld_coefficient_mJ_per_K2_per_mol_of_atoms": 0.76, "density_g_per_cm3": 10.95, "volume_Å3_per_atom": 26.26, "magnetic_order": "none", "formation_energy_with_spin_orbit_eV_per_atom": -0.485, "band_gap_with_spin_orbit_eV": 0.0, "states_at_fermi_level_with_spin_orbit_per_eV_per_atom": 0.34, "dimensions_of_bonding": 3, "is_polar": false, "nearest_neighbours_Å": {"Au–Zn": 2.56, "Au–Bi": 2.96, "Ba–Au": 3.37}, "neighbours": {"Ba": "9 Au at 3.37 to 3.82 Å, 2 Bi at 3.70 Å and 2 Zn at 3.79 Å", "Au1": "1 Zn at 2.81 Å, 6 Au (2 at 2.82, 2 at 3.02 and 2 at 3.31 Å), 1 Bi at 2.96 Å and 3 Ba (2 at 3.37 and 1 at 3.65 Å)", "Au2": "1 Zn at 2.56 Å, 4 Au (1 at 2.77, 2 at 2.82 and 1 at 3.02 Å), 1 Bi at 2.97 Å and 3 Ba (1 at 3.40, 1 at 3.65 and 1 at 3.82 Å)", "Zn": "6 Au (4 at 2.56 and 2 at 2.81 Å) and 4 Ba at 3.79 Å", "Bi": "6 Au (2 at 2.96 and 4 at 2.97 Å) and 4 Ba at 3.70 Å"}, "lowest_mixture_of_other_formulas": [{"formula": "BaAu5Zn2", "space_group": "Pnma", "share_of_atoms": 0.4, "formation_energy_eV_per_atom": -0.489, "structure_is_by_analogy": true}, {"formula": "BaAu5", "space_group": "P6/mmm", "share_of_atoms": 0.3, "formation_energy_eV_per_atom": -0.486, "structure_is_from": "the Materials Project"}, {"formula": "BaAuBi", "space_group": "P6_3/mmc", "share_of_atoms": 0.3, "formation_energy_eV_per_atom": -0.934}], "energy_above_that_mixture_meV_per_atom": 121}, "structure": {"cell": {"a": 13.564, "b": 5.59, "c": 9.54, "beta": 133.45}, "sites": [["Ba", "4i", 0.2433, 0, 0.7038], ["Au", "4i", 0.2444, 0, 0.087], ["Au", "8j", 0.0062, 0.2523, 0.7819], ["Zn", "2a", 0, 0, 0], ["Bi", "2d", 0, 0.5, 0.5]], "relaxed_in": "r²SCAN", "before_relaxation": {"source": "a calculated one from the Alexandria database", "space_group": "C2/m", "cell": {"a": 13.844, "b": 5.612, "c": 9.708, "beta": 134.03}, "sites": [["Ba", "4i", 0.245, 0, 0.7074], ["Au", "4i", 0.244, 0, 0.0854], ["Au", "8j", 0.0022, 0.251, 0.775], ["Zn", "2a", 0, 0, 0], ["Bi", "2d", 0, 0.5, 0.5]]}}, "notes_on_the_results": {"notes": ["No lower state came from starting with parallel spins."]}, "run_times": {"relaxation_and_ground_state": ["The learned potential PET-MAD, first guess at the structure, which DFT may not use (10 atoms): 14 s on 4 vCPUs (AMD EPYC).", "Our DFT code, r²SCAN single point, 2 runs (10 atoms): 17 s (144 k-points, light settings) and 25 s (45 k-points, spin-polarised) on 4 vCPUs (Intel Xeon).", "Our DFT code, r²SCAN single point, 3 runs (10 atoms): from 14 s (144 k-points, spin-polarised, light settings) to 17 s (360 k-points) on 16 vCPUs (Intel Xeon), summing to 47 s.", "Our DFT code, r²SCAN relaxation (10 atoms, 160 k-points, 7 steps): 20 s on 16 vCPUs (Intel Xeon).", "Our DFT code, r²SCAN single point with band energies (10 atoms, 160 k-points, bands at 258 k-points): 27 s on 16 vCPUs (Intel Xeon).", "Our DFT code, r²SCAN single point with density of states (10 atoms, 81 k-points, 648-point k-mesh for the density of states): 13 s on 16 vCPUs (Intel Xeon).", "Our DFT code, r²SCAN+SOC single point with density of states (10 atoms, 81 k-points, 648-point k-mesh for the density of states): 2.3 min on 16 vCPUs (Intel Xeon).", "Together these used 69 vCPU-minutes."]}}